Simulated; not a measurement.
{"formula": "Sr3Ru2Sn7", "space_group": "Cmmm", "property": "orbital make-up of the electronic states", "method": {"name": "r²SCAN, with Löwdin's projections of the states", "program": "our DFT code", "known_error": "In our tests on 61 crystals, our DFT code and VASP agreed within 0.05 eV on a centre and 1 point on a share nine times in ten, but another choice of orbitals often changes a share by 10 to 60% of itself, and typically moves a centre by 0.1 eV, or by 0.3 for an early metal's d and 0.7 for a metal's p."}, "notes": ["Our DFT code projects the states on free atoms' orbitals, made orthogonal by Löwdin's method, and our own script averages over energy, so counts and shares are approximate.", "A shell's centre is the mean energy of the middle 80% of its filled states, over all its element's atoms, and its marks are the means around their 10% and 90% points. Its count includes its share of the bonds, so a formally empty shell has one too.", "Energies are from the Fermi level, and states are counted down to −12 eV, or −17 for Sn 5s and Sn 5p. A shell may have gaps between its marks, so its centre is a mean and needn't be a level. Weight in a distant band can pull a mark far out, and the centre too.", "Densities of states are of both spins, and are converged to about 5%, except beside narrow peaks and in dips. Those at the Fermi level are averaged over about 0.1 eV, so beside a steep edge they take in its tail.", "The rest of the states lies in shells that aren't named, such as most elements' outer s, or in no orbital, as between the atoms. Most metals' empty p shells aren't projected on, so their neighbours' counts and shares take in part of that weight.", "The empty d shell of Sr is projected on for the shares, and not for the counts.", "The d shell of Sr is wide enough to take in part of the neighbours' states, so its weight at the Fermi level can be too high.", "These states are calculated without spin–orbit coupling, which would split Sn 5p."], "structure": {"cell": {"a": 4.76, "b": 28.076, "c": 4.801}, "sites": [["Sr", "2a", 0, 0, 0], ["Sr", "4j", 0, 0.317, 0.5], ["Ru", "4i", 0, 0.1257, 0], ["Sn", "2c", 0.5, 0, 0.5], ["Sn", "4i", 0, 0.2179, 0], ["Sn", "4i", 0, 0.412, 0], ["Sn", "4j", 0, 0.0874, 0.5]], "relaxed_in": "r²SCAN", "starting_structure": "a calculated one from the Alexandria database"}, "values": {"filled_shells": {"Ru 4d": {"electrons_per_atom": 7.7, "centre_eV": -2.04, "lower_mark_eV": -3.9, "upper_mark_eV": -0.6}, "Sn 5s": {"electrons_per_atom": 1.5, "centre_eV": -7.31, "lower_mark_eV": -9.2, "upper_mark_eV": -3.7}, "Sn 5p": {"electrons_per_atom": 2.8, "centre_eV": -2.46, "lower_mark_eV": -5.9, "upper_mark_eV": -0.6}}, "states_at_the_fermi_level_per_eV_per_atom": 0.6, "mean_states_per_eV_per_atom_in_ranges_from_the_fermi_level": {"−1.5 to 0 eV": 0.68, "−0.3 to 0 eV": 0.6, "0 to 0.3 eV": 0.57, "0 to 1.5 eV": 0.45}, "shares_at_the_fermi_level_percent": {"Sn 5p": 45, "Ru 4d": 26, "Sr 4d": 18, "Sn 5s": 7, "the rest": 4}, "states_at_the_fermi_level_per_eV_per_atom_of_its_element": {"Sr 4d": 0.42, "Ru 4d": 0.93, "Sn 5s": 0.075, "Sn 5p": 0.46}}, "ground_state": {"method": "r²SCAN", "program": "our DFT code", "energy_above_hull_meV_per_atom": 51, "magnetic_order": "none"}, "notes_on_the_results": {"notes": ["Within 1.5 eV of the Fermi level the density of states, per eV and atom and averaged over about 0.1 eV, is highest (0.90) at −0.90 eV. Within 1.5 eV of the Fermi level it is lowest (0.27) at +1.35 eV."]}, "run_times": {"this_property": ["Our DFT code, r²SCAN single point with density of states, 2 runs (12 atoms, 8×8×8 k-mesh, 14×14×14 k-mesh for the density of states): 1.8 to 1.9 min each on 16 vCPUs (AMD EPYC).", "Of these, the runs added for the analysis of the shells (methods run: r²SCAN) used 29 vCPU-minutes.", "Of these, the runs added for the analysis of the Fermi level (methods run: r²SCAN) used 30 vCPU-minutes.", "A calculation may also rest on runs that weren't added for it."]}}